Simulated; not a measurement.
{"formula": "Ba6P2ON", "space_group": "C2/m", "property": "relaxed structure and formation energy", "method": {"name": "r²SCAN+rVV10", "program": "dft"}, "notes": ["A learned potential took the relaxation's first steps, and DFT finished it. No distortion of lower symmetry was looked for, except any that an order of spins or orbitals brings, so the crystal may be unstable against one.", "The hull is built from a list of measured and predicted phases of these elements, in the same method. Most of those were relaxed by a learned potential and then loosely by DFT, which in a few left the potential's cell as it was.", "The states at the Fermi level are averaged over about 0.1 eV.", "A label such as Ba1 counts that element's sites, in the structure's order.", "The formation energy is relative to bcc Ba, black P (measured enthalpies usually start from red P or else from white P, which lies higher), O₂ molecules and N₂ molecules.", "Our list of phases has no other structure of this formula, so none was compared."], "values": {"formation_energy_eV_per_atom": -1.326, "energy_above_hull_meV_per_atom": 70, "cohesive_energy_eV_per_atom": 4.14, "band_gap_eV": 0.0, "states_at_fermi_level_per_eV_per_atom": 0.36, "unenhanced_sommerfeld_coefficient_mJ_per_K2_per_mol_of_atoms": 0.84, "density_g_per_cm3": 5.17, "volume_Å3_per_atom": 29.43, "magnetic_order": "none", "dimensions_of_bonding": 3, "is_polar": false, "nearest_neighbours_Å": {"Ba–N": 2.68, "Ba–O": 2.7, "Ba–P": 3.18}, "neighbours": {"Ba1": "1 N at 2.70 Å, 1 O at 2.74 Å (N–Ba–O 152°), 3 P (1 at 3.18 and 2 at 3.81 Å) and 8 Ba at 3.77 to 3.87 Å [1 more P at 4.28 Å]", "Ba2": "1 N at 2.68 Å, 1 O at 2.70 Å (N–Ba–O 158°) and 2 P at 3.33 and 3.34 Å [BaNOP₂, with angles of 95 to 158°]", "P": "7 Ba (5 at 3.18 to 3.34 and 2 at 3.81 Å)", "O": "6 Ba (4 at 2.70 and 2 at 2.74 Å)", "N": "6 Ba (4 at 2.68 and 2 at 2.70 Å)"}, "shortest_distances_of_other_pairs_Å": {"Ba–Ba": 3.73}, "lowest_mixture_of_other_formulas": [{"formula": "Ba4P2O", "space_group": "Cmce", "share_of_atoms": 0.7, "formation_energy_eV_per_atom": -1.722, "structure_is_from": "the Materials Project"}, {"formula": "Ba2N", "space_group": "R-3m", "share_of_atoms": 0.3, "formation_energy_eV_per_atom": -0.637, "structure_is_from": "the Materials Project"}], "energy_above_that_mixture_meV_per_atom": 70}, "structure": {"cell": {"a": 12.905, "b": 7.471, "c": 7.465, "beta": 125.14}, "sites": [["Ba", "4i", 0.2517, 0, 0.3397], ["Ba", "8j", 0.0481, 0.2505, 0.7967], ["P", "4i", 0.2516, 0, 0.766], ["O", "2a", 0, 0, 0], ["N", "2d", 0, 0.5, 0.5]], "relaxed_in": "r²SCAN+rVV10", "before_relaxation": {"source": "a calculated one from the Alexandria database", "space_group": "C2/m", "cell": {"a": 13.156, "b": 7.648, "c": 7.544, "beta": 124.79}, "sites": [["Ba", "4i", 0.2527, 0, 0.3499], ["Ba", "8j", 0.0536, 0.2505, 0.8023], ["P", "4i", 0.2513, 0, 0.7722], ["O", "2a", 0, 0, 0], ["N", "2d", 0, 0.5, 0.5]]}}, "notes_on_the_results": {"notes": ["Through its 3 P, 1 O and 1 N, Ba1 shares edges with 6 Ba, and corners with 16 Ba (Ba–N/O/P–Ba 91 to 180°). Through its 2 P, 1 O and 1 N, Ba2 shares edges with 5 Ba, and corners with 12 Ba (Ba–N/O/P–Ba 91 to 180°).", "No moments survive from a start with parallel spins."], "on_the_method": {"known_error": "On compounds with a large volume per atom in our tests, it missed measured formation enthalpies by 0.06 eV per atom and volumes by 1.7% on average. Its competing phases and elements may have used any of our builds. Put on one zero, their energies agreed within 0.13 meV per atom in nine of ten, but about one magnetic run in fifty ended in another state."}}, "run_times": {"relaxation_and_ground_state": ["The learned potential PET-MAD, first guess at the structure, which DFT may not use (10 atoms): 18 s on 4 vCPUs (AMD EPYC).", "r²SCAN+rVV10 single point (10 atoms, 3×3×3 k-mesh, spin-polarised): 14 s on 4 vCPUs (Intel Xeon).", "r²SCAN+rVV10 single point, 3 runs (10 atoms): from 4 s (144 k-points, light settings) to 8 s (300 k-points) on 16 vCPUs (AMD EPYC), summing to 18 s.", "r²SCAN+rVV10 relaxation (10 atoms, 5×5×5 k-mesh, 6 steps): 8 s on 16 vCPUs (AMD EPYC).", "r²SCAN+rVV10 single point with band energies (10 atoms, 144 k-points, bands at 226 k-points): 19 s on 16 vCPUs (AMD EPYC).", "Together these used 14 vCPU-minutes."]}}